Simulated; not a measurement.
{"formula": "Y6AuC3", "space_group": "P2_1/m", "property": "Mössbauer parameters", "of": {"nucleus": "197Au"}, "method": {"name": "r²SCAN", "program": "dft", "known_error": "Those of linear gold(I) were 11 to 38% too small, and those of square-planar gold(III) up to 1.9 mm/s off, most of all where the measured one is near zero. These runs use the DFT code's usual PAW data, as the ground state did."}, "notes": ["The hyperfine field rests on the calculated magnetic order, leaves out its orbital and dipolar parts, which can be as large, and isn't given as a value. It has hardly been tested at this nucleus, and may be several times off.", "Spin–orbit coupling is left out, which can move the gradients at and beside Au. In our tests it moved some heavy elements' by next to nothing, and Bi's in Bi₂Se₃ by over half.", "The gradients are those of the magnetic state, whose order, uneven filling of the orbitals or slight distortion can give a site a gradient or an asymmetry that the structure's symmetry forbids.", "The line was fitted to shifts from −1.47 to +2.45 mm/s, so one outside that range may be further off."], "caution": "The crystal's structure or ground state is in some doubt; see the notes after the results.", "values": {"sites": {"Au": {"isomer_shift_mm_per_s": null, "quadrupole_splitting_mm_per_s": -4.36, "Vzz_1e21_V_per_m2": -38.6, "asymmetry": 0.64, "Vzz_axis": "at 85° to its shortest bond (to Y)", "contact_hyperfine_field_T": null}}}, "structure": {"cell": {"a": 10.849, "b": 3.654, "c": 11.392, "beta": 108.92}, "sites": [["Y", "2e", 0.0368, 0.25, 0.376], ["Y", "2e", 0.2543, 0.25, 0.6705], ["Y", "2e", 0.4422, 0.25, 0.2341], ["Y", "2e", 0.639, 0.25, 0.0525], ["Y", "2e", 0.6799, 0.25, 0.5674], ["Y", "2e", 0.8615, 0.25, 0.8687], ["Au", "2e", 0.1339, 0.25, 0.8912], ["C", "2e", 0.2363, 0.25, 0.2859], ["C", "2e", 0.4647, 0.25, 0.8532], ["C", "2e", 0.8464, 0.25, 0.467]], "relaxed_in": "r²SCAN", "starting_structure": "a calculated one from the Alexandria database"}, "ground_state": {"method": "r²SCAN", "program": "dft", "energy_above_hull_meV_per_atom": 50, "magnetic_order": "ferromagnetic"}, "notes_on_the_results": {"notes": ["The parameters are for atoms at rest. Velocities are for the γ ray of 77.3 keV. The splitting has the sign of eQVzz, for the ground level's tabulated quadrupole moment Q of +547 mb (Stone, IAEA, INDC(NDS)-0833, 2021).", "At Au the isomer shift comes out as +6.59 mm/s.", "At Au the calculation gives a contact hyperfine field of +2.4 T, counted as positive along the crystal's net spin moment.", "By Löwdin's projections in the DFT code, Au's d orbitals hold 9.60 electrons, and dxy + dx²−y² − (dxz + dyz)/2 − dz² is +0.01, with z along the axis of Vzz. These counts move charge from anions to cations, so they compare only between sites with like neighbours, and to about 0.03 electron. A positive imbalance makes Vzz more positive, but uneven p orbitals, which aren't counted, often outweigh it.", "The isomer shift is against a source in Pt, from the density at the nucleus by a straight line that is fitted to the measured shifts of 12 sites. It misses those by nearly a fifth of their range, so the shift isn't given as a value.", "The remaining notes are on the crystal's structure and ground state.", "DFT often gives a metal weak moments that the real one lacks, so this one's may not be real."]}, "run_times": {"this_property": ["r²SCAN single point with electric field gradients (20 atoms, 450 k-points, spin-polarised): 5.8 min on 16 vCPUs (Intel Xeon).", "r²SCAN single point with electric field gradients on a coarser k-mesh as a check (20 atoms, 210 k-points, spin-polarised): 86 s on 16 vCPUs (Intel Xeon).", "r²SCAN single point (20 atoms, 210 k-points, spin-polarised): 1.9 min on 16 vCPUs (AMD EPYC).", "Together these used 2.4 vCPU-hours."]}}